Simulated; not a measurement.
{"formula": "C2H4O6P2Sn2", "space_group": "P2_1/c", "property": "effective masses", "method": {"name": "r²SCAN+rVV10 without spin–orbit coupling or phonons, as the bare bands' conductivity masses, averaged over each edge's carriers at 300 K", "program": "The DFT code and BoltzTraP2 26.3.1", "known_error": "In our tests against HSE06 with spin–orbit coupling, r²SCAN's mean masses were 8% off for the electrons of 12 semiconductors and 13% off for the holes of nine, which were mostly too light."}, "notes": ["A carrier's mass is the harmonic mean over directions.", "The distance to the next band is the least at one k-point, among the states within 0.1 eV of the edge.", "Spin–orbit coupling on its heavy atoms can change the masses markedly.", "Coordinates of k are in the reciprocal axes of the conventional cell.", "The remaining notes are on the crystal's structure and ground state.", "The gap in r²SCAN+rVV10 is typically 20 to 30% too narrow, by our tests."], "values": {"electron_mass_mₑ": 1.4, "electron_masses_by_direction_mₑ": {"at 14° from [10−1]": 0.86, "at 5° from [101]": 1.6, "along b": 3.3}, "electron_density_of_states_mass_mₑ": 2.3, "effective_density_of_conduction_states_at_300_K_per_cm3": 9e+19, "conduction_bottom_at": "zone-boundary point k = (0.5, 0, 0)", "distance_to_the_next_conduction_band_eV": 0.0, "hole_mass_mₑ": 2.2, "hole_masses_by_direction_mₑ": {"along b": 1.6, "at 2° from the normal to the ab plane": 1.9, "at 2° from a": 5.3}, "hole_density_of_states_mass_mₑ": 5.1, "effective_density_of_valence_states_at_300_K_per_cm3": 2.9e+20, "valence_top_at": "near k = (0.07, 0, 0.3)", "distance_to_the_next_valence_band_eV": 0.0}, "structure": {"cell": {"a": 4.614, "b": 13.357, "c": 6.411, "beta": 99.71}, "sites": [["Sn", "4e", 0.1124, 0.1537, 0.0206], ["H", "4e", 0.1988, 0.5126, 0.8564], ["H", "4e", 0.4719, 0.0725, 0.683], ["C", "4e", 0.4104, 0.5415, 0.9372], ["P", "4e", 0.3242, 0.6435, 0.1], ["O", "4e", 0.1157, 0.7114, 0.9512], ["O", "4e", 0.1873, 0.5972, 0.2789], ["O", "4e", 0.3898, 0.2005, 0.3096]], "relaxed_in": "r²SCAN+rVV10", "starting_structure": "a measured one from the Crystallography Open Database"}, "ground_state": {"method": "r²SCAN+rVV10", "program": "dft", "energy_above_hull_meV_per_atom": 9, "magnetic_order": "none"}, "notes_on_the_results": {"notes": ["The valence band comes within 0.02 eV of its top at the zone-boundary point k = (0.5, 0, 0) too."]}, "run_times": {"this_property": ["r²SCAN+rVV10 single point with band energies, 7 runs (32 atoms, 24 k-points): from 8 s (bands at 2 k-points) to 34 s (bands at 261 k-points) on 16 vCPUs (AMD EPYC), summing to 3.0 min.", "BoltzTraP2, band interpolation and Boltzmann transport (32 atoms, 5 bands, 802 irreducible k-points): 22 s on 4 vCPUs (Intel Xeon).", "Together these used 50 vCPU-minutes."]}}